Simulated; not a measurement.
{"formula": "Zr2VNi", "space_group": "P4/mmm", "property": "magnetocrystalline anisotropy and orbital moments", "method": {"name": "r²SCAN with spin–orbit coupling, in the projected form, by second variation, summed by tetrahedra", "program": "dft", "known_error": "On 20 ferromagnetic metals in our tests, given their measured structures and orders, it had the measured easy direction for 16 and the anisotropy constant within a factor of two for 10, but another order can reverse its sign. r²SCAN has no unique form for spins that can tilt. On 60 random magnets with small cells, in the DFT code but with smearing, older PAW data and coarser k-meshes, the spin–orbit part in its multicollinear form, which we trust less, differed from the projected form's by a median of 21%, and had the other sign for 6. In the projected form, second variation came within 10% of self-consistent runs for 56 of the 58 of those that had both."}, "notes": ["In the calculated order, spins are opposed in all of the V–V pairs at 3.30 Å and in none at 4.67 Å. The real crystal's pattern can be another.", "The anisotropy is for 0 K, and includes the dipolar energy. We haven't tested the orbital moments against measurements.", "The remaining notes are on the crystal's structure and ground state.", "r²SCAN can give a metal moments that are too large, or that the real one lacks, and can choose the wrong order."], "values": {"anisotropy_constant_MJ_per_m3": 0.27, "anisotropy_energy_meV_per_magnetic_atom": 0.12, "easy_axis": "c", "direction_is_clear_of_the_k_point_error": true, "orbital_moments_μB": {"spins along c": {"V": -0.035, "Ni": 0.015}, "spins along a": {"V": -0.037, "Ni": 0.018}}}, "structure": {"cell": {"a": 3.3, "c": 6.478}, "sites": [["Zr", "2g", 0, 0, 0.2619], ["V", "1c", 0.5, 0.5, 0], ["Ni", "1d", 0.5, 0.5, 0.5]], "relaxed_in": "r²SCAN", "starting_structure": "a calculated one from the Alexandria database"}, "ground_state": {"method": "r²SCAN", "program": "dft", "energy_above_hull_meV_per_atom": 65, "magnetic_order": "antiferromagnetic"}, "notes_on_the_results": {"notes": ["Spin–orbit coupling is added to the collinear state by second variation. In r²SCAN the spin moments within atomic spheres are V ±2.19, Ni ±0.26 μB.", "The easy axis is c. Spins at right angles to it, along a, cost 0.120 meV per magnetic atom more, so K = 0.273 MJ/m³, to within about 0.012 from the k-points and how they are summed.", "In meV per magnetic atom, the energy along a less that along c is made of +0.102 from spin–orbit coupling in second variation with smearing, +0.002 from removing the smearing and +0.016 from the dipolar fields between the atoms (without a sample's shape). Half the change in each element's spin–orbit energy is Zr +0.117, V −0.005, Ni −0.013. That splits what two elements cause together equally between them, and would add up to the first part if second order were exact.", "Orbital moments are means over a site's atoms, projected on orthogonalised (Löwdin) atomic orbitals, in second variation, and positive where parallel to the atom's spin.", "The dipolar part is summed over the spin density of the run without spin–orbit coupling. It leaves out each atom's field on itself, taking an atom to be all the points that lie nearest to it.", "In its projected form, r²SCAN sees the spin density only along the direction that is being tested, so a tilt of the spins away from that direction has no exchange field.", "The moments in this calculation differ from the ground state's by up to 0.13 μB, so it may be in another electronic state, with another anisotropy.", "The finest k-mesh has 2,048 points. The directions' energies are summed on it by tetrahedra, which have no smearing but converge more slowly with the k-mesh. The density, the spin and orbital moments and the elements' shares have a Gaussian smearing of 0.1 eV. The PAW data and the cutoff, of 528 eV, are the defaults of the DFT code."]}, "run_times": {"this_property": ["r²SCAN single point (8 atoms, 256 k-points, spin-polarised): 19 s on 4 vCPUs (Intel Xeon).", "NumPy and SciPy, dipolar sum over the spin density: 3 s on 4 vCPUs (Intel Xeon).", "r²SCAN single point with force-theorem magnetic anisotropy, continued from the converged state (8 atoms, 256 k-points, 2,048-point k-mesh for the non-self-consistent bands, spin-polarised): 1.8 min on 4 vCPUs (Intel Xeon).", "Together these used 8.5 vCPU-minutes."]}}